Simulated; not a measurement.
{"formula": "BaScMgBi2", "space_group": "I-4m2", "property": "electric field gradients and quadrupole couplings", "method": {"name": "r²SCAN+rVV10", "program": "dft", "known_error": "In our tests on 74 crystals, none a known magnet or with a U, 83 quadrupole couplings lay typically 10% from the measured ones, but small ones can be far off, and in four salts with nearly degenerate d orbitals Fe's Mössbauer splittings were mostly 1.6 to 3 times too large."}, "notes": ["The gradients are for atoms at rest. Vzz is the tensor's principal value of largest size. A coupling is the size of eQVzz/h, for the isotope's tabulated quadrupole moment Q (Stone, IAEA, INDC(NDS)-0833, 2021, and for Bi arXiv:2503.19488). The gradients are calculated with harder PAW data than usual, which can change the gradients at elements other than Bi by about a tenth.", "Spin–orbit coupling is left out, which can move the gradients at and beside Bi. In our tests it moved some heavy elements' by next to nothing, and Bi's in Bi₂Se₃ by over half."], "caution": "Some of these results are doubtful; see the notes after them.", "structure": {"cell": {"a": 4.642, "c": 14.833}, "sites": [["Ba", "2a", 0, 0, 0], ["Sc", "2c", 0, 0.5, 0.25], ["Mg", "2d", 0, 0.5, 0.75], ["Bi", "4e", 0, 0, 0.3738]], "relaxed_in": "r²SCAN+rVV10", "starting_structure": "a calculated one from the Alexandria database"}, "values": {"sites": {"Ba": {"Vzz_1e21_V_per_m2": -2.56, "asymmetry": 0.05, "isotope": "137Ba", "quadrupole_coupling_size_MHz": 14.6, "highest_NQR_line_MHz": 7.29}, "Sc": {"Vzz_1e21_V_per_m2": 0.32, "asymmetry": 0.28, "isotope": "45Sc", "quadrupole_coupling_size_MHz": 1.69, "highest_NQR_line_MHz": 0.36}, "Mg": {"Vzz_1e21_V_per_m2": 0.94, "asymmetry": 0.02, "isotope": "25Mg", "quadrupole_coupling_size_MHz": 4.53, "highest_NQR_line_MHz": 1.36}, "Bi": {"Vzz_1e21_V_per_m2": -29.6, "asymmetry": 0.17, "Vzz_axis": "at right angles to c", "isotope": "209Bi", "quadrupole_coupling_size_MHz": 302, "highest_NQR_line_MHz": 50.2}}}, "ground_state": {"method": "r²SCAN+rVV10", "program": "dft", "energy_above_hull_meV_per_atom": 67, "magnetic_order": "antiferromagnetic", "kind_of_order_is_decided_in_this_method": false}, "notes_on_the_results": {"notes": ["By Löwdin's projections, Bi's p orbital along the axis of Vzz holds 1.42 electrons, and the two across it 1.37 each on average. These counts move charge from anions to cations, so they compare only between sites with like neighbours, and to about 0.03 electron. In our tests an imbalance of under 0.2 electron followed the gradient poorly.", "At Ba, Sc and Mg, a coarser mesh of k-points may change the gradient by up to a quarter, or by 0.04 × 10²¹ V/m² where it is small.", "The gradients are those of the magnetic state, whose order, uneven filling of the orbitals or slight distortion can give a site a gradient or an asymmetry that the structure's symmetry forbids. Where it makes a site's atoms differ, the largest is given. Vzz runs from −29.6 to −28.7 at Bi, from −2.56 to −1.63 at Ba, from −0.20 to +0.32 at Sc and from +0.86 to +0.94 at Mg. An NQR line leaves out the hyperfine field of that order, which would split it.", "The remaining notes are on the crystal's structure and ground state.", "The magnetic order is undecided, since the lowest states are too close to rank with confidence. DFT often gives a metal weak moments that the real one lacks, so this one's may not be real.", "In its magnetic order, a distortion shifts atoms by up to 0.05 Å, which is averaged out in the structure that is given."]}, "run_times": {"this_property": ["r²SCAN+rVV10 single point with electric field gradients (20 atoms, 400 k-points, spin-polarised, 800 eV cutoff): 32 min on 32 vCPUs (Intel Xeon).", "r²SCAN+rVV10 single point with electric field gradients (20 atoms, 144 k-points, spin-polarised, 800 eV cutoff): 23 min on 16 vCPUs (Intel Xeon).", "r²SCAN+rVV10 single point (20 atoms, 144 k-points, spin-polarised): 9.3 min on 16 vCPUs (Intel Xeon).", "Together these used 26 vCPU-hours."]}}